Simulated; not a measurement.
{"formula": "MnZrS3", "space_group": "P2_1/m", "property": "refractive index and optical absorption", "method": {"name": "r²SCAN by independent particles, moved to HSE06's gap, without excitons, local fields, phonons or spin–orbit coupling", "program": "dft", "known_error": "We have no test on magnets, and in our tests on 54 other crystals with direct gaps over 1.2 eV, it missed the refractive index measured below the gap by 3% on average."}, "notes": ["In a magnet one shift for all transitions is crude, and those within an ion's own shell, which colour many such crystals, are missing.", "The onsets share the error of HSE06's gap. In our tests on eight chalcogenides of divalent manganese, HSE06 missed the measured gap by 0.3 eV on average, and was about 1 eV too narrow in the one oxide.", "The remaining notes are on the crystal's structure and ground state.", "r²SCAN can choose the wrong magnetic order, or give one to a crystal that really has none."], "caution": "The crystal's structure or ground state is in some doubt; see the notes after the results.", "structure": {"cell": {"a": 7.196, "b": 3.608, "c": 7.27, "beta": 95.43}, "sites": [["Mn", "2e", 0.1321, 0.25, 0.1737], ["Zr", "2e", 0.6193, 0.25, 0.2649], ["S", "2e", 0.1161, 0.25, 0.8229], ["S", "2e", 0.32, 0.25, 0.4756], ["S", "2e", 0.6209, 0.25, 0.8861]], "relaxed_in": "r²SCAN", "starting_structure": "a calculated one from the Alexandria database"}, "values": {"refractive_index_at_long_wavelengths": 3.11, "electronic_permittivity": 9.68, "refractive_index_at_589_nm": 3.64, "refractive_index_at_589_nm_by_polarisation": {"at 35° from a": 3.53, "at 29° from c": 3.69, "along b": 3.71}, "birefringence_at_long_wavelengths": 0.125, "birefringence_at_589_nm": 0.184, "abbe_number": null, "onset_of_direct_absorption_at_1_per_μm_eV": 1.56, "onset_above_band_gap_eV": 0.21, "onset_of_direct_absorption_at_10_per_μm_eV": 2.2, "direct_absorption_at_589_nm_per_μm": 7.3, "efficiency_of_an_ideal_solar_cell_0.5_μm_thick_by_direct_absorption_percent": 27.5}, "ground_state": {"method": "r²SCAN", "program": "dft", "energy_above_hull_meV_per_atom": 63, "magnetic_order": "antiferromagnetic"}, "notes_on_the_results": {"notes": ["Every transition is moved up by 0.60 eV, which makes the least direct gap 1.34 eV, as in HSE06. That is also its band gap.", "The transition across r²SCAN's least direct gap is forbidden or nearly so: its Kane energy 2|p|²/m is under 0.01 eV. The first transition at that point whose mean Kane energy is 1 eV or more lies 1.87 eV higher.", "Some polarisation reaches 1 per μm at 1.43 eV, and at 1.76 eV all of them do, a spread of 0.33 eV. The first polarisation lies perpendicular to the ab plane and the last along b, 90° apart.", "Up to 8 eV, the mean ε₂, smoothed by 0.1 eV, has a peak of 12 at 4.8 eV.", "Light of 589 nm lies above the direct gap, so the index there is the real part of a complex one, which we haven't tested and which can change fast with the wavelength. The mean index doesn't rise from 656 nm to 486, where it is 3.55 and 3.54, so it has no Abbe number.", "Sunlight (AM1.5G) offers 34.9 mA/cm² above the band gap of 1.34 eV, of which a film 500 nm thick on a mirror, with no reflection at its front, absorbs 28.7. With only the radiative loss of a perfect absorber with that gap, a film's efficiency would be 27.5%.", "The remaining notes are on the crystal's structure and ground state.", "Without a U, the gap in r²SCAN of a compound with moments on an open d shell can be several times too narrow."]}, "run_times": {"this_property": ["HSE06 single point with band energies (20 atoms, 24 k-points, bands at 5 k-points, spin-polarised): 77 s on 16 vCPUs (AMD EPYC).", "r²SCAN single point with independent-particle optics, 2 runs (20 atoms, 96 k-points, spin-polarised): 45 s (1 k-point for the optics, 68 empty bands) and 16 min (114 empty bands, k·p interpolation between the k-points) on 16 vCPUs (AMD EPYC).", "Together these used 4.8 vCPU-hours."]}}